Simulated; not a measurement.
{"formula": "Mg2Rh", "space_group": "P-62m", "property": "orbital make-up of the electronic states", "method": {"name": "r²SCAN, with Löwdin's projections of the states", "program": "our DFT code", "known_error": "In our tests on 61 crystals, our DFT code and VASP agreed within 0.05 eV on a centre and 1 point on a share nine times in ten, but another choice of orbitals often changes a share by 10 to 60% of itself, and typically moves a centre by 0.1 eV, or by 0.3 for an early metal's d and 0.7 for a metal's p."}, "notes": ["Our DFT code projects the states on free atoms' orbitals, made orthogonal by Löwdin's method, and our own script averages over energy, so counts and shares are approximate.", "A shell's centre is the mean energy of the middle 80% of its filled states, over all its element's atoms, and its marks are the means around their 10% and 90% points. Its count includes its share of the bonds, so a formally empty shell has one too.", "Energies are from the Fermi level, and states are counted down to −12 eV. A shell may have gaps between its marks, so its centre is a mean and needn't be a level. Weight in a distant band can pull a mark far out, and the centre too.", "Densities of states are of both spins, and are converged to about 5%, except beside narrow peaks and in dips. Those at the Fermi level are averaged over about 0.1 eV, so beside a steep edge they take in its tail."], "caution": "Some of these results are doubtful; see the notes after them.", "structure": {"cell": {"a": 7.451, "c": 3.141}, "sites": [["Mg", "3f", 0.3874, 0, 0], ["Mg", "3g", 0.7202, 0, 0.5], ["Rh", "1a", 0, 0, 0], ["Rh", "2d", "1/3", "2/3", 0.5]], "relaxed_in": "r²SCAN", "starting_structure": "a calculated one from the Alexandria database"}, "values": {"filled_shells": {"Rh 4d": {"electrons_per_atom": 9.0, "centre_eV": -2.02, "lower_mark_eV": -3.3, "upper_mark_eV": -1.0}}, "states_at_the_fermi_level_per_eV_per_atom": 0.32, "mean_states_per_eV_per_atom_in_ranges_from_the_fermi_level": {"−1.5 to 0 eV": 0.65, "−0.3 to 0 eV": 0.31, "0 to 0.3 eV": 0.35, "0 to 1.5 eV": 0.38}, "shares_at_the_fermi_level_percent": {"Rh 4d": 32, "the rest": 68}, "states_at_the_fermi_level_per_eV_per_atom_of_its_element": {"Rh 4d": 0.31}}, "ground_state": {"method": "r²SCAN", "program": "our DFT code", "energy_above_hull_meV_per_atom": 54, "magnetic_order": "none"}, "notes_on_the_results": {"notes": ["Within 1.5 eV of the Fermi level the density of states, per eV and atom and averaged over about 0.1 eV, is highest (1.83) at the lower end of that range. Within 1.5 eV of the Fermi level it is lowest (0.31) at +0.45 eV.", "The rest of the states lies in shells that aren't named, such as most elements' outer s, or in no orbital, as between the atoms. At the Fermi level it is so large that the named shells are a poor description. Most metals' empty p shells aren't projected on, so their neighbours' counts and shares take in part of that weight.", "The remaining notes are on the crystal's structure and ground state.", "The crystal lies 54 meV per atom above another structure of this formula, one from the Materials Project in space group I4/mmm."]}, "run_times": {"this_property": ["Our DFT code, r²SCAN single point with density of states (9 atoms, 396 k-points, 2,100-point k-mesh for the density of states): 98 s on 4 vCPUs (Intel Xeon)."]}}